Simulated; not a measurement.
{"material": "amorphous SiO₂/largely crystalline HfO₂ with an oxide layer of 75% Ag and 25% Sr", "family": "dipole layers between amorphous silica and largely crystalline hafnia", "design": {"dopant": "Ag", "codopant": "Sr", "share": 25}, "added_cations_1e14_per_cm2": {"Ag": 5.44, "Sr": 1.81}, "method": "Learned potentials made this structure. NEP89 quenched the two films, and PET-MAD relaxed them, and then, with every mass set to 25 u, melted the middle of the stack at 5000 K, held it at 3200 K for 4.5 ps, cooled it to 1400 K in 9 ps and then to 100 K, and relaxed it. r²SCAN at 500 eV (PAW, Γ point, dipole correction) then relaxed it for up to 12 steps, towards 0.12 eV/Å. Atoms tagged 0 stayed where the potentials put them, and those tagged 2 moved as one body. The undoped stacks' and crystalline oxides' values were calculated beforehand in the DFT code, with the same PAW files. A threshold shift is the vacuum step of a blank, which is the same stack with a layer of HfO₂, less this stack's.", "check_against_measurements": "This method missed its check: for six elements, differences between mean shifts were 0.32 V off, where 0.25 was allowed and predicting no change gives 0.44. That supports a large change's direction, and not its size. The other quantities are unchecked. No measured shift was compared for Ag. Measured with Sr alone, in other stacks: the most negative of five caps of unknown dose (Kirsch et al., Applied Physics Letters, 2008), whose shifts were 0.25 to 0.6 V in size (Sivasubramani et al., VLSI Symposium 2007).", "limits": "There is no silicon channel, gate metal or fixed charge, and the layer was put at the interface by hand. The potentials have no explicit long-range electrostatics. PET-MAD's energies favour large dipoles more than r²SCAN's do, so it probably exaggerates differences between layers. The slab's free faces can set its gap. The melt's height is fixed by an assumed volume for each oxide, which the added thickness mostly repeats.", "note": "This is one small glass. Its step scatters from glass to glass by 0.6 to 1.2 V, depending on the layer, so only the mean of many is a prediction. A state's shares are as the DFT code divides it among the atoms, and another division would give other shares.", "zero_of_the_shifts": "The blank only adds HfO₂ to HfO₂, which should shift nothing, yet its vacuum step lies 0.26 ± 0.05 V from that of the stack with no layer, for an unknown cause. So the zero of these shifts is unsure by about that much, and those from the blank were mostly more negative than the measured ones.", "threshold_shift_of_all_cells_V": {"mean": -1.051, "standard_error": 0.075, "cells": 123, "mean_from_the_stack_with_no_layer": -0.787}, "r2SCAN": {"vacuum_step_hafnia_less_silica_eV": -0.86, "slab_gap_eV": 2.645, "highest_filled_state_shares": {"O": 0.38, "Si": 0.02, "Hf": 0.0, "Sr": 0.0, "Ag": 0.59}, "lowest_empty_state_shares": {"O": 0.44, "Si": 0.05, "Hf": 0.02, "Sr": 0.01, "Ag": 0.48}, "threshold_shift_V": -0.917, "largest_force_left_eV_per_angstrom": 0.189, "dopants": {"Ag": {"effective_coordination_number": 2.72, "oxygen_bond_angstrom": 2.26, "share_of_its_oxygens_on_Si": 1.0, "share_of_its_oxygens_on_Hf": 0.42}, "Sr": {"effective_coordination_number": 5.74, "oxygen_bond_angstrom": 2.504, "share_of_its_oxygens_on_Si": 0.67, "share_of_its_oxygens_on_Hf": 0.58}}, "Si_O_Si_bridges": 40, "oxygens_on_one_Si": 16, "O_O_bonds": 0}, "structure_from_the_learned_potentials": {"cell_angstrom": [10.5, 10.5, 29.0], "elements": "O O Si O Si Si Si O O O O Si O O O O O O O Si O Si O Si O Si Si O O Si O Si O O O O O Si O O Si O Si Si O O Si O O O O Si Si O O O Si O Si O O O O O O O O Si O Si Si O O O O O Hf O O Hf Hf Hf O O Hf O O O O O Hf O O Hf Hf Hf Hf O O O O O Hf O Hf O O O Hf O O O O O O O Hf Hf Hf Hf Hf O Hf Hf O O O O O O Hf O O Hf O O O Hf O O Hf O O O O O O Sr Ag Ag Ag Ag Ag O Ag O Sr", "tags": "1010111001001001011010101001001001000011101110100000010011100111011000101121211111112112222112121211112112212112222211111121211111112111122111111111111111111", "positions_angstrom": [[3.764, 1.319, 9.965], [4.858, 1.587, 7.626], [4.991, 6.89, 9.514], [4.294, 5.002, 6.704], [10.309, 6.202, 11.113], [3.013, 8.553, 13.752], [0.716, 0.236, 13.279], [9.667, 4.363, 6.108], [8.791, 8.791, 8.252], [9.526, 6.413, 12.54], [9.619, 6.216, 7.772], [8.195, 3.984, 6.729], [3.998, 6.012, 10.471], [8.882, 0.385, 5.157], [7.023, 5.058, 6.373], [9.54, 5.055, 10.318], [2.601, 3.229, 5.892], [3.047, 7.679, 12.366], [9.561, 2.613, 10.494], [2.325, 1.642, 5.993], [6.625, 0.578, 16.765], [7.65, 1.052, 6.003], [9.82, 10.191, 13.986], [9.894, 7.629, 8.508], [8.367, 1.054, 12.297], [5.708, 5.776, 6.961], [1.197, 8.036, 6.232], [1.767, 9.538, 13.418], [0.794, 8.129, 7.83], [0.125, 5.529, 6.678], [5.807, 8.038, 10.273], [8.999, 10.402, 8.257], [2.305, 1.253, 7.596], [3.563, 5.165, 12.825], [0.942, 1.291, 5.25], [7.701, 0.554, 7.555], [5.988, 5.991, 8.548], [3.509, 1.893, 8.503], [7.569, 6.202, 14.45], [10.187, 6.763, 15.149], [2.993, 6.192, 11.756], [0.524, 9.231, 5.38], [8.392, 0.5, 13.867], [4.546, 2.46, 14.499], [9.852, 5.36, 17.371], [8.339, 3.732, 8.326], [0.029, 5.299, 15.917], [3.242, 3.494, 8.512], [4.696, 9.592, 7.069], [5.389, 7.23, 6.299], [7.774, 2.646, 5.95], [4.857, 0.524, 6.368], [4.173, 8.086, 6.977], [7.175, 3.81, 10.725], [3.883, 7.493, 8.47], [3.593, 0.827, 5.384], [8.564, 3.81, 9.95], [4.415, 9.377, 13.77], [9.162, 6.038, 14.078], [1.544, 5.079, 7.338], [6.196, 0.616, 5.469], [0.378, 0.606, 11.714], [4.091, 2.356, 12.97], [10.18, 7.479, 10.117], [0.556, 6.672, 5.611], [9.065, 0.221, 9.826], [1.388, 5.819, 11.442], [10.387, 0.167, 5.737], [2.803, 8.039, 6.116], [2.924, 4.26, 7.107], [9.474, 1.128, 11.085], [10.269, 0.291, 7.347], [7.563, 2.679, 19.427], [8.484, 0.967, 21.065], [6.091, 4.475, 22.019], [4.276, 1.039, 15.314], [1.816, 6.221, 22.996], [5.025, 6.244, 20.526], [2.829, 7.806, 15.171], [1.536, 6.126, 19.258], [3.718, 7.655, 16.958], [7.132, 2.45, 16.481], [0.349, 4.343, 19.453], [8.477, 8.013, 21.027], [9.501, 0.973, 22.774], [5.019, 2.726, 20.617], [4.804, 5.856, 17.031], [6.089, 0.975, 22.027], [8.287, 2.722, 23.121], [3.146, 7.973, 22.958], [6.979, 6.227, 21.401], [8.436, 1.653, 14.986], [5.544, 7.848, 15.76], [1.816, 9.719, 23.0], [4.022, 8.003, 21.045], [6.98, 2.724, 21.402], [1.614, 2.73, 19.388], [8.285, 6.217, 23.116], [4.852, 2.748, 17.362], [2.996, 8.042, 19.093], [9.844, 9.797, 18.245], [1.938, 10.237, 17.37], [9.503, 4.473, 22.761], [1.17, 1.525, 14.079], [3.727, 1.034, 17.41], [3.142, 0.971, 22.947], [0.065, 2.715, 22.058], [3.68, 3.654, 15.149], [6.98, 9.725, 21.404], [8.502, 4.398, 21.018], [2.521, 6.231, 21.079], [8.285, 9.719, 23.127], [0.064, 6.22, 22.06], [0.063, 9.719, 22.069], [6.089, 7.975, 22.028], [0.776, 4.468, 23.834], [4.11, 4.481, 21.102], [4.116, 0.963, 21.162], [5.631, 9.847, 15.468], [8.686, 4.393, 18.827], [3.332, 4.3, 17.009], [7.816, 6.162, 19.414], [9.502, 7.973, 22.77], [8.748, 8.123, 18.92], [3.144, 4.475, 22.946], [2.16, 2.514, 17.437], [3.124, 1.002, 19.355], [2.454, 9.671, 21.088], [2.304, 6.193, 17.457], [3.035, 4.397, 19.207], [6.772, 6.312, 16.401], [5.011, 9.718, 20.588], [0.776, 0.973, 23.843], [8.824, 0.917, 19.059], [6.133, 2.855, 14.708], [7.127, 10.001, 14.022], [9.02, 2.301, 17.538], [1.815, 2.72, 22.994], [0.775, 7.967, 23.841], [7.564, 9.765, 19.41], [1.374, 9.673, 19.126], [0.313, 7.74, 19.286], [0.366, 1.139, 19.532], [2.575, 2.749, 21.166], [7.851, 7.658, 17.232], [4.42, 9.608, 17.152], [7.334, 4.457, 17.146], [1.776, 3.727, 13.542], [6.322, 8.866, 12.205], [5.59, 5.634, 13.465], [4.821, 3.437, 11.017], [7.036, 3.288, 12.774], [3.866, 0.356, 12.07], [9.666, 4.537, 14.602], [4.989, 9.996, 9.772], [1.436, 4.551, 15.833], [0.205, 1.093, 16.227]]}, "structure_after_r2SCAN": {"cell_angstrom": [10.5, 10.5, 29.0], "elements": "O O Si O Si Si Si O O O O Si O O O O O O O Si O Si O Si O Si Si O O Si O Si O O O O O Si O O Si O Si Si O O Si O O O O Si Si O O O Si O Si O O O O O O O O Si O Si Si O O O O O Hf O O Hf Hf Hf O O Hf O O O O O Hf O O Hf Hf Hf Hf O O O O O Hf O Hf O O O Hf O O O O O O O Hf Hf Hf Hf Hf O Hf Hf O O O O O O Hf O O Hf O O O Hf O O Hf O O O O O O Sr Ag Ag Ag Ag Ag O Ag O Sr", "tags": "1010111001001001011010101001001001000011101110100000010011100111011000101121211111112112222112121211112112212112222211111121211111112111122111111111111111111", "positions_angstrom": [[3.763, 1.31, 9.963], [4.858, 1.587, 7.626], [4.979, 6.869, 9.517], [4.294, 5.002, 6.704], [10.329, 6.236, 11.063], [2.881, 8.621, 13.655], [0.62, 0.248, 13.274], [9.667, 4.363, 6.108], [8.791, 8.791, 8.252], [9.432, 6.452, 12.405], [9.619, 6.216, 7.772], [8.195, 3.984, 6.729], [3.997, 6.0, 10.484], [8.882, 0.385, 5.157], [7.023, 5.058, 6.373], [9.736, 5.015, 10.225], [2.601, 3.229, 5.892], [3.152, 7.749, 12.289], [9.392, 2.62, 10.524], [2.325, 1.642, 5.993], [6.806, 0.527, 16.9], [7.65, 1.052, 6.003], [9.67, 10.326, 13.963], [9.894, 7.629, 8.508], [8.139, 0.891, 12.139], [5.708, 5.776, 6.961], [1.197, 8.036, 6.232], [1.566, 9.464, 13.182], [0.794, 8.129, 7.83], [0.125, 5.529, 6.678], [5.798, 8.013, 10.273], [8.999, 10.402, 8.257], [2.305, 1.253, 7.596], [3.468, 5.212, 12.876], [0.942, 1.291, 5.25], [7.701, 0.554, 7.555], [5.988, 5.991, 8.548], [3.509, 1.893, 8.503], [7.375, 6.365, 14.182], [9.987, 6.861, 15.012], [2.996, 6.234, 11.759], [0.524, 9.231, 5.38], [8.155, 0.457, 13.734], [4.559, 2.657, 14.344], [9.769, 5.394, 17.248], [8.339, 3.732, 8.326], [-0.179, 5.382, 15.727], [3.242, 3.494, 8.512], [4.696, 9.592, 7.069], [5.389, 7.23, 6.299], [7.774, 2.646, 5.95], [4.857, 0.524, 6.368], [4.173, 8.086, 6.977], [7.27, 4.153, 10.809], [3.883, 7.493, 8.47], [3.593, 0.827, 5.384], [8.581, 3.91, 9.938], [4.207, 9.536, 13.869], [8.974, 6.166, 13.923], [1.544, 5.079, 7.338], [6.196, 0.616, 5.469], [0.266, 0.788, 11.769], [4.178, 2.47, 12.805], [10.169, 7.522, 10.104], [0.556, 6.672, 5.611], [9.112, 0.199, 9.807], [1.389, 5.911, 11.448], [10.387, 0.167, 5.737], [2.803, 8.039, 6.116], [2.924, 4.26, 7.107], [9.349, 1.13, 11.072], [10.269, 0.291, 7.347], [6.96, 2.614, 19.008], [7.993, 0.875, 20.648], [5.604, 4.383, 21.659], [4.8, 1.238, 15.196], [1.329, 6.13, 22.636], [4.546, 6.159, 20.159], [2.554, 7.814, 15.004], [0.987, 5.996, 18.898], [3.419, 7.684, 16.772], [6.527, 2.547, 16.529], [-0.092, 4.225, 19.291], [8.005, 7.917, 20.702], [9.014, 0.881, 22.414], [4.532, 2.646, 20.292], [4.44, 5.801, 16.722], [5.602, 0.883, 21.667], [7.8, 2.631, 22.761], [2.658, 7.881, 22.598], [6.492, 6.135, 21.041], [7.946, 1.725, 14.694], [5.266, 7.882, 15.693], [1.329, 9.627, 22.64], [3.548, 7.923, 20.696], [6.492, 2.632, 21.042], [1.139, 2.62, 19.075], [7.798, 6.125, 22.756], [4.544, 2.701, 17.273], [2.653, 8.112, 18.744], [9.389, 9.712, 17.915], [1.535, 10.216, 16.996], [9.016, 4.381, 22.401], [1.236, 1.424, 14.146], [3.235, 1.068, 17.034], [2.654, 0.879, 22.587], [-0.423, 2.623, 21.698], [3.312, 3.384, 15.039], [6.492, 9.633, 21.044], [8.012, 4.241, 20.668], [2.023, 6.162, 20.709], [7.797, 9.627, 22.767], [-0.424, 6.128, 21.7], [-0.424, 9.627, 21.709], [5.601, 7.883, 21.668], [0.289, 4.376, 23.474], [3.63, 4.399, 20.759], [3.644, 0.878, 20.824], [5.648, 9.861, 15.542], [8.344, 4.254, 18.573], [2.934, 4.362, 16.765], [7.421, 6.084, 19.128], [9.014, 7.881, 22.41], [8.359, 8.004, 18.625], [2.656, 4.383, 22.586], [1.708, 2.529, 17.124], [2.727, 0.96, 18.957], [1.982, 9.633, 20.73], [1.956, 6.22, 17.2], [2.558, 4.333, 18.865], [6.422, 6.233, 16.065], [4.54, 9.639, 20.248], [0.289, 0.881, 23.483], [8.204, 0.767, 18.591], [5.9, 3.508, 14.746], [7.05, 9.796, 13.993], [8.685, 2.457, 17.382], [1.328, 2.628, 22.634], [0.288, 7.875, 23.481], [7.064, 9.55, 19.075], [0.944, 9.639, 18.765], [-0.072, 7.708, 19.022], [-0.054, 1.034, 19.137], [2.117, 2.644, 20.824], [7.578, 7.515, 16.886], [4.118, 9.74, 16.902], [7.068, 4.502, 16.93], [1.707, 3.609, 13.266], [6.144, 8.704, 12.263], [5.575, 5.627, 13.093], [5.361, 3.178, 11.086], [7.544, 3.454, 12.998], [3.982, 0.368, 12.087], [9.362, 4.644, 14.48], [4.978, 9.972, 9.779], [1.206, 4.628, 15.485], [-0.229, 1.188, 16.062]]}, "run_times": ["melt and quench of 2 cells with the learned potential PET-MAD, 64 runs (157 atoms): 2,708 to 5,599 s each on 4 vCPUs (AMD EPYC, Intel Xeon).", "r²SCAN relaxation, 125 runs (157 atoms): 108 to 845 s each on 16 vCPUs (AMD EPYC, Intel Xeon).", "HSE06 single point, 4 runs (157 atoms): 424 to 968 s each on 16 vCPUs (AMD EPYC, Intel Xeon)."]}